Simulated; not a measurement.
{"material": "amorphous SiO₂/largely crystalline HfO₂ with an oxide layer of 50% Ac and 50% Tl, at 3.6×10¹⁴ cations/cm²", "family": "thinner and thicker dipole layers between amorphous silica and largely crystalline hafnia", "design": {"dopant": "Ac", "codopant": "Tl", "share": 50, "cations": 4}, "added_cations_1e14_per_cm2": {"Ac": 1.81, "Tl": 1.81}, "method": "Learned potentials made this structure. NEP89 quenched the two films, and PET-MAD relaxed them, and then, with every mass set to 25 u, melted the middle of the stack at 5000 K, held it at 3200 K for 4.5 ps, cooled it to 1400 K in 9 ps and then to 100 K, and relaxed it. r²SCAN at 500 eV (PAW, Γ point, dipole correction) then relaxed it for up to 12 steps, towards 0.12 eV/Å. Atoms tagged 0 stayed where the potentials put them, and those tagged 2 moved as one body. The undoped stacks' and crystalline oxides' values were calculated beforehand in the DFT code, with the same PAW files. A threshold shift is the vacuum step of a blank, which is the same stack with a layer of HfO₂, less this stack's. The blank's layer has as many cations as this one. What HSE06 adds to the blank is taken from a blank with eight. No cell was tested for whether bonds still join the silica to the hafnia.", "check_against_measurements": "At this dose the method failed its check. With La, Al and Y, mean shifts from the blank were 0.165 V off, where predicting no shift gives 0.166, though the three came out in the measured order. From the stack with no layer, which wasn't the check's zero, they were 0.05 V off. The measured values were interpolated or scaled from other doses, and the other elements and quantities are unchecked at this one. No measured shift was compared for Ac. No measured shift was compared for Tl.", "limits": "There is no silicon channel, gate metal or fixed charge, and the layer was put at the interface by hand. The potentials have no explicit long-range electrostatics. PET-MAD's energies favour large dipoles more than r²SCAN's do, so it probably exaggerates differences between layers. The slab's free faces can set its gap. The melt's height is fixed by an assumed volume for each oxide, which the added thickness mostly repeats.", "note": "This is one small glass. Its step scatters from glass to glass by 0.6 to 1.2 V, depending on the layer, so only the mean of many is a prediction. A state's shares are as the DFT code divides it among the atoms, and another division would give other shares.", "zero_of_the_shifts": "The blank only adds HfO₂ to HfO₂, which should shift nothing, yet its vacuum step lies 0.21 ± 0.05 V from that of the stack with no layer, for an unknown cause. So the zero of these shifts is unsure by about that much, and those from the blank were mostly more negative than the measured ones.", "threshold_shift_of_all_cells_V": {"mean": -0.551, "standard_error": 0.073, "cells": 127, "mean_from_the_stack_with_no_layer": -0.332}, "r2SCAN": {"vacuum_step_hafnia_less_silica_eV": -1.13, "slab_gap_eV": 3.722, "highest_filled_state_shares": {"O": 0.68, "Si": 0.02, "Hf": 0.02, "Tl": 0.27, "Ac": 0.01}, "lowest_empty_state_shares": {"O": 0.39, "Si": 0.0, "Hf": 0.61, "Tl": 0.0, "Ac": 0.0}, "threshold_shift_V": -0.542, "largest_force_left_eV_per_angstrom": 0.077, "dopants": {"Ac": {"effective_coordination_number": 5.68, "oxygen_bond_angstrom": 2.609, "share_of_its_oxygens_on_Si": 0.75, "share_of_its_oxygens_on_Hf": 0.58}, "Tl": {"effective_coordination_number": 7.22, "oxygen_bond_angstrom": 2.886, "share_of_its_oxygens_on_Si": 0.87, "share_of_its_oxygens_on_Hf": 0.33}}, "Si_O_Si_bridges": 43, "oxygens_on_one_Si": 10, "O_O_bonds": 0}, "structure_from_the_learned_potentials": {"cell_angstrom": [10.5, 10.5, 28.0], "elements": "O Si O O O O O O O O O O O Si Si Si O O Si Si O O O O Si Si O Si Si O Si O Si O O O O Si O Si Si O O O Si O O O O O Si O O O O O O O Si O Si O Si O O Si Si Si Si O O O Hf O O Hf Hf O O O O O O O O O O O O Hf O O O Hf O Hf O O O O O O Hf O Hf O O Hf Hf Hf O O Hf O O O Hf Hf O O O O Hf O Hf Hf O Hf O Hf O Hf O O Hf Hf O O O Hf O O O Hf O O O Tl O Ac Tl Ac", "tags": "01100111000100001100110111110001100100111000001010010110000111100011001111121122222111212221111211212221112211212222112211212122112221122211121211111111", "positions_angstrom": [[9.02, 7.674, 6.179], [5.312, 6.377, 14.659], [3.546, 7.605, 10.83], [6.569, 7.898, 8.789], [5.704, 0.952, 7.831], [1.804, 6.906, 13.583], [5.639, 4.793, 14.528], [2.238, 1.679, 9.98], [7.184, 9.766, 6.241], [5.627, 4.313, 5.613], [6.888, 3.154, 7.498], [9.366, 3.021, 12.445], [9.786, 10.264, 6.139], [10.114, 6.482, 6.517], [3.222, 9.884, 6.459], [6.782, 3.162, 5.87], [6.618, 7.062, 15.359], [0.426, 9.07, 14.974], [4.653, 4.762, 6.879], [9.652, 3.538, 6.154], [5.709, 6.239, 10.554], [0.891, 7.232, 10.621], [3.261, 10.345, 8.011], [5.625, 2.644, 9.947], [5.591, 3.164, 14.375], [2.208, 7.849, 9.924], [1.945, 9.473, 9.887], [10.016, 7.184, 11.443], [9.175, 4.836, 8.776], [6.327, 1.685, 5.379], [5.993, 0.391, 6.307], [7.394, 9.96, 10.284], [4.971, 7.304, 11.588], [0.166, 2.249, 6.012], [3.303, 5.57, 6.454], [9.879, 5.654, 12.041], [5.41, 5.811, 7.845], [2.508, 6.942, 6.871], [5.903, 8.612, 11.823], [5.141, 2.21, 11.506], [7.87, 8.635, 9.503], [2.224, 7.022, 8.464], [3.272, 8.268, 6.379], [9.987, 6.098, 8.109], [8.67, 9.215, 6.67], [1.891, 0.118, 5.838], [8.772, 7.671, 10.476], [4.352, 3.371, 7.715], [5.417, 0.623, 11.571], [10.084, 5.055, 5.707], [0.534, 0.724, 6.542], [9.814, 4.131, 10.052], [1.067, 7.062, 6.16], [1.18, 1.195, 12.413], [5.874, 2.931, 12.751], [8.748, 9.251, 8.291], [8.274, 3.358, 5.298], [9.363, 3.619, 7.737], [5.638, 2.512, 8.304], [3.589, 2.554, 11.858], [6.643, 10.066, 11.767], [4.857, 6.726, 13.103], [10.191, 4.098, 11.631], [4.597, 10.316, 5.739], [0.81, 0.624, 8.171], [6.348, 6.304, 9.045], [2.035, 2.209, 11.548], [0.51, 7.707, 14.078], [2.168, 0.381, 9.061], [7.698, 5.417, 9.04], [7.76, 0.016, 12.799], [1.312, 3.724, 11.711], [0.185, 8.033, 16.86], [9.054, 1.265, 16.782], [8.842, 9.109, 16.869], [1.961, 0.816, 22.269], [1.922, 10.44, 18.549], [9.236, 6.714, 17.656], [3.71, 7.214, 22.701], [3.71, 10.021, 22.642], [7.208, 10.023, 22.65], [7.212, 1.965, 22.7], [3.71, 4.772, 22.647], [7.24, 0.912, 18.672], [7.207, 3.642, 19.069], [3.908, 6.15, 18.553], [8.95, 4.818, 20.693], [10.466, 6.655, 15.258], [8.959, 7.54, 20.886], [8.959, 0.818, 22.272], [5.459, 10.066, 20.688], [3.73, 0.915, 18.715], [2.064, 9.099, 17.024], [5.455, 10.238, 18.529], [0.176, 8.979, 18.891], [1.96, 6.066, 22.274], [4.002, 6.583, 15.631], [5.485, 3.617, 17.126], [8.949, 10.067, 20.688], [6.91, 2.524, 15.102], [7.208, 4.774, 22.655], [5.459, 4.818, 20.693], [5.461, 0.817, 22.273], [5.452, 1.059, 16.93], [5.439, 4.828, 18.649], [1.629, 6.645, 17.541], [3.71, 1.962, 22.7], [0.211, 3.403, 21.174], [0.181, 2.539, 17.114], [2.118, 5.003, 18.566], [1.958, 4.814, 20.691], [8.807, 3.776, 17.046], [3.712, 8.652, 21.171], [1.961, 2.288, 20.882], [5.46, 7.539, 20.888], [1.958, 10.063, 20.686], [3.532, 7.738, 17.33], [8.784, 5.018, 18.564], [0.208, 10.022, 22.639], [0.211, 7.214, 22.7], [3.677, 8.901, 19.065], [0.167, 1.082, 18.76], [0.211, 8.651, 21.17], [2.204, 3.94, 16.894], [7.21, 3.408, 21.177], [8.999, 10.372, 18.511], [7.212, 7.216, 22.702], [3.711, 3.403, 21.173], [0.227, 4.027, 18.836], [7.182, 2.318, 17.133], [0.212, 1.963, 22.699], [8.959, 6.068, 22.277], [5.462, 2.29, 20.888], [6.917, 6.106, 18.271], [7.319, 7.77, 17.179], [5.461, 6.067, 22.278], [8.96, 2.291, 20.886], [0.209, 4.772, 22.645], [7.255, 8.881, 18.994], [3.793, 2.3, 17.105], [5.406, 8.67, 17.168], [1.96, 7.537, 20.884], [3.67, 3.597, 19.018], [7.21, 8.657, 21.174], [4.116, 2.748, 14.99], [0.316, 2.931, 15.152], [10.031, 8.082, 12.785], [9.182, 1.358, 9.96], [1.928, 1.378, 16.983], [2.019, 4.762, 14.592], [8.515, 4.896, 14.556], [9.749, 0.993, 13.884]]}, "structure_after_r2SCAN": {"cell_angstrom": [10.5, 10.5, 28.0], "elements": "O Si O O O O O O O O O O O Si Si Si O O Si Si O O O O Si Si O Si Si O Si O Si O O O O Si O Si Si O O O Si O O O O O Si O O O O O O O Si O Si O Si O O Si Si Si Si O O O Hf O O Hf Hf O O O O O O O O O O O O Hf O O O Hf O Hf O O O O O O Hf O Hf O O Hf Hf Hf O O Hf O O O Hf Hf O O O O Hf O Hf Hf O Hf O Hf O Hf O O Hf Hf O O O Hf O O O Hf O O O Tl O Ac Tl Ac", "tags": "01100111000100001100110111110001100100111000001010010110000111100011001111121122222111212221111211212221112211212222112211212122112221122211121211111111", "positions_angstrom": [[9.02, 7.674, 6.179], [5.421, 6.553, 14.5], [3.53, 7.62, 10.742], [6.569, 7.898, 8.789], [5.704, 0.952, 7.831], [1.944, 7.279, 13.278], [5.849, 4.998, 14.367], [2.281, 1.708, 9.933], [7.184, 9.766, 6.241], [5.627, 4.313, 5.613], [6.888, 3.154, 7.498], [9.309, 3.09, 12.362], [9.786, 10.264, 6.139], [10.114, 6.482, 6.517], [3.222, 9.884, 6.459], [6.782, 3.162, 5.87], [6.71, 7.344, 15.087], [0.493, 9.343, 14.723], [4.653, 4.762, 6.879], [9.652, 3.538, 6.154], [5.693, 6.244, 10.534], [0.84, 7.253, 10.52], [3.261, 10.345, 8.011], [5.608, 2.666, 9.92], [5.72, 3.377, 14.192], [2.179, 7.872, 9.89], [1.921, 9.491, 9.888], [9.995, 7.23, 11.376], [9.175, 4.836, 8.776], [6.327, 1.685, 5.379], [5.993, 0.391, 6.307], [7.37, 10.0, 10.256], [4.942, 7.351, 11.497], [0.166, 2.249, 6.012], [3.303, 5.57, 6.454], [9.952, 5.709, 12.014], [5.41, 5.811, 7.845], [2.508, 6.942, 6.871], [5.854, 8.659, 11.739], [5.12, 2.264, 11.462], [7.843, 8.665, 9.492], [2.224, 7.022, 8.464], [3.272, 8.268, 6.379], [9.987, 6.098, 8.109], [8.67, 9.215, 6.67], [1.891, 0.118, 5.838], [8.713, 7.665, 10.452], [4.352, 3.371, 7.715], [5.391, 0.682, 11.571], [10.084, 5.055, 5.707], [0.534, 0.724, 6.542], [9.866, 4.165, 10.027], [1.067, 7.062, 6.16], [1.105, 1.215, 12.274], [5.905, 3.107, 12.579], [8.748, 9.251, 8.291], [8.274, 3.358, 5.298], [9.363, 3.619, 7.737], [5.638, 2.512, 8.304], [3.572, 2.583, 11.845], [6.605, 10.106, 11.732], [4.794, 6.774, 12.996], [10.207, 4.14, 11.604], [4.597, 10.316, 5.739], [0.81, 0.624, 8.171], [6.348, 6.304, 9.045], [2.025, 2.234, 11.497], [0.634, 7.977, 13.847], [2.168, 0.381, 9.061], [7.698, 5.417, 9.04], [7.706, 0.026, 12.785], [1.326, 3.767, 11.675], [0.298, 8.328, 16.601], [9.165, 1.574, 16.518], [8.943, 9.426, 16.57], [2.062, 1.152, 21.97], [2.027, 10.761, 18.252], [9.329, 7.033, 17.365], [3.81, 7.551, 22.402], [3.81, 10.358, 22.343], [7.309, 10.36, 22.35], [7.312, 2.301, 22.401], [3.811, 5.108, 22.348], [7.354, 1.223, 18.42], [7.301, 3.971, 18.783], [4.009, 6.474, 18.311], [9.051, 5.155, 20.394], [10.702, 6.894, 15.037], [9.06, 7.876, 20.586], [9.06, 1.154, 21.973], [5.559, 10.403, 20.389], [3.83, 1.229, 18.449], [2.179, 9.41, 16.729], [5.557, 10.548, 18.239], [0.278, 9.294, 18.601], [2.061, 6.403, 21.975], [4.132, 6.756, 15.488], [5.597, 3.925, 16.85], [9.05, 10.404, 20.388], [7.048, 2.722, 14.874], [7.309, 5.11, 22.356], [5.56, 5.154, 20.393], [5.562, 1.153, 21.974], [5.561, 1.37, 16.688], [5.536, 5.156, 18.351], [1.735, 6.98, 17.322], [3.811, 2.299, 22.4], [0.312, 3.739, 20.874], [0.314, 2.892, 16.834], [2.226, 5.322, 18.28], [2.058, 5.15, 20.392], [8.904, 4.084, 16.788], [3.813, 8.988, 20.872], [2.062, 2.624, 20.583], [5.561, 7.876, 20.589], [2.058, 10.399, 20.387], [3.637, 8.047, 17.077], [8.879, 5.343, 18.275], [0.309, 10.358, 22.34], [0.312, 7.551, 22.4], [3.78, 9.224, 18.776], [0.274, 1.396, 18.486], [0.312, 8.988, 20.87], [2.307, 4.243, 16.625], [7.311, 3.744, 20.877], [9.113, 10.693, 18.218], [7.312, 7.552, 22.403], [3.812, 3.74, 20.874], [0.33, 4.366, 18.557], [7.29, 2.625, 16.906], [0.313, 2.299, 22.399], [9.06, 6.405, 21.978], [5.563, 2.626, 20.588], [7.019, 6.418, 17.954], [7.42, 8.091, 16.888], [5.562, 6.404, 21.978], [9.061, 2.628, 20.586], [0.31, 5.109, 22.346], [7.353, 9.192, 18.697], [3.886, 2.615, 16.852], [5.503, 8.985, 16.879], [2.061, 7.873, 20.585], [3.783, 3.917, 18.73], [7.31, 8.993, 20.874], [4.236, 3.0, 14.777], [0.404, 3.26, 14.916], [10.011, 8.205, 12.651], [9.267, 1.367, 10.088], [2.036, 1.686, 16.711], [2.152, 5.078, 14.272], [8.632, 5.158, 14.383], [9.658, 1.11, 13.87]]}, "run_times": ["melt and quench of 2 cells with the learned potential PET-MAD, 64 runs (152 atoms): 2,760 to 8,044 s each on 4 vCPUs (AMD EPYC).", "r²SCAN relaxation, 127 runs (152 atoms): 263 to 1,882 s each on 16 vCPUs (AMD EPYC, Intel Xeon).", "HSE06 single point, 4 runs (152 atoms): 665 to 1,235 s each on 16 vCPUs (AMD EPYC, Intel Xeon)."]}